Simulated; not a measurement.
{"formula": "Rb3ErTm2Te6", "space_group": "C2/m", "property": "effective masses", "method": {"name": "r²SCAN+rVV10 without spin–orbit coupling or phonons, as the bare bands' conductivity masses, averaged over each edge's carriers at 300 K", "program": "Our DFT code and BoltzTraP2 26.3.1", "known_error": "We have no test with 4f electrons in the core, and in our tests against HSE06 with spin–orbit coupling, r²SCAN's mean masses were 8% off for the electrons of 12 semiconductors and 13% off for the holes of nine, which were mostly too light."}, "notes": ["A carrier's mass is the harmonic mean over directions.", "The distance to the next band is the least at one k-point, among the states within 0.1 eV of the edge.", "Spin–orbit coupling on its heavy atoms can change the masses markedly.", "Real 4f levels, which are left out, can lie within the gap, and then take the place of a band edge.", "Spin–orbit coupling splits a degenerate valence top, and can make the holes' density-of-states mass lighter.", "Coordinates of k are in the reciprocal axes of the conventional cell.", "The remaining notes are on the crystal's structure and ground state.", "Er and Tm are calculated as trivalent, with their 4f electrons held in the core, so those moments and levels are left out. Their PAW files are pslibrary's, regenerated with an added f projector that was set by agreement with VASP.", "Tm's empty 4f level may really lie below the conduction band, and narrow the gap.", "The ground state leaves out spin–orbit coupling, which may narrow its gap.", "The gap in r²SCAN+rVV10 is typically 20 to 30% too narrow, by our tests."], "caution": "Some of these results are doubtful; see the notes after them.", "structure": {"cell": {"a": 7.68, "b": 13.302, "c": 8.806, "beta": 106.9}, "sites": [["Rb", "2a", 0, 0, 0], ["Rb", "4g", 0, 0.3337, 0], ["Er", "2d", 0, 0.5, 0.5], ["Tm", "4h", 0, 0.1667, 0.5], ["Te", "4i", 0.2321, 0, 0.6992], ["Te", "8j", 0.2336, 0.3328, 0.6993]], "relaxed_in": "r²SCAN+rVV10", "starting_structure": "a calculated one from the Alexandria database"}, "values": {"electron_mass_mₑ": 0.47, "electron_masses_by_direction_mₑ": {"along a": 0.4, "along b": 0.4, "normal to the ab plane": 0.71}, "electron_density_of_states_mass_mₑ": 1.3, "effective_density_of_conduction_states_at_300_K_per_cm3": 3.8e+19, "conduction_bottom_at": "zone-boundary point k = (0, 1, 0)", "distance_to_the_next_conduction_band_eV": 0.3, "hole_mass_mₑ": 0.51, "hole_masses_by_direction_mₑ": {"along a": 0.37, "along b": 0.37, "normal to the ab plane": 2.7}, "hole_density_of_states_mass_mₑ": 1.1, "effective_density_of_valence_states_at_300_K_per_cm3": 2.7e+19, "valence_top_at": "Γ", "distance_to_the_next_valence_band_eV": 0.0}, "ground_state": {"method": "r²SCAN+rVV10", "program": "our DFT code", "energy_above_hull_meV_per_atom": 0, "magnetic_order_without_4f_moments": "none"}, "notes_on_the_results": {"notes": ["Two bands meet at the valence top, to within 5 meV.", "HSE06 puts the conduction bottom at zone-boundary point k = (0.5, 0.5, −0.5), so the electrons' masses may differ from these."]}, "run_times": {"this_property": ["Our DFT code, r²SCAN+rVV10 single point with band energies, 6 runs (12 atoms, 3×3×3 k-mesh): from 14 s (bands at 52 k-points) to 56 s (bands at 320 k-points) on 16 vCPUs (Intel Xeon), summing to 2.8 min.", "BoltzTraP2, band interpolation and Boltzmann transport (12 atoms, 6 bands, 664 irreducible k-points): 26 s on 4 vCPUs (Intel Xeon).", "Together these used 46 vCPU-minutes."]}}